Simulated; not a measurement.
{"formula": "Ca3MnFe2O8", "space_group": "P2_1", "property": "magnetic ground state among collinear orders", "method": {"name": "r²SCAN+U (U = 1.7 eV on Mn and 2.5 eV on Fe)", "program": "dft", "known_error": "On oxides and halides with a U in our tests, it told rightly whether a magnet has a net moment or is an antiferromagnet in 158 of 184, missed measured ordered moments by 0.3 μB on average, and gave an order to 10 of 11 that really have none. Its competing phases and elements may have used any of our builds. Put on one zero, their energies agreed within 0.13 meV per atom in nine of ten, but about one magnetic run in fifty ended in another state."}, "notes": ["The moments are spins alone, and a site's is that within a sphere whose radius is about 0.4 of its atom's shortest bond.", "A label such as Fe1 counts that element's sites, in the structure's order.", "In our tests on oxides, the gap in r²SCAN with a U missed measured ones by 0.5 eV on average, and was about as often too wide as too narrow."], "caution": "Some of these results are doubtful; see the notes after them.", "structure": {"cell": {"a": 5.489, "b": 5.374, "c": 11.067, "beta": 90.14}, "sites": [["Ca", "2a", 0.2247, -0.0018, 0.1914], ["Ca", "2a", 0.2244, 0, 0.8079], ["Ca", "2a", 0.2355, 0.0407, 0.5001], ["Mn", "2a", 0.2595, 0.5189, 0.6691], ["Fe", "2a", 0.2594, 0.5187, 0.3328], ["Fe", "2a", 0.3166, 0.4618, 0.9985], ["O", "2a", 0.0031, 0.7857, 0.3516], ["O", "2a", 0.0208, 0.7766, 0.6473], ["O", "2a", 0.1792, 0.5439, 0.1452], ["O", "2a", 0.1818, 0.5413, 0.8486], ["O", "2a", 0.329, 0.5089, 0.5053], ["O", "2a", 0.3688, 0.1107, 0.0002], ["O", "2a", 0.4797, 0.2594, 0.6999], ["O", "2a", 0.4882, 0.2487, 0.301]], "relaxed_in": "r²SCAN+U (U = 1.7 eV on Mn and 2.5 eV on Fe)", "starting_structure": "a guess, made by putting other elements into another crystal's structure, and relaxing or resizing it with learned potentials"}, "values": {"magnetic_order": "antiferromagnetic", "kind_of_order_is_decided_in_this_method": true, "net_moment_μB_per_formula_unit": 0.0, "site_moments_μB": {"Mn": [2.6, -2.6], "Fe1": [3.87, -3.87], "Fe2": [3.68, -3.68], "O1": [0.06, -0.06], "O2": [0.06, -0.06], "O3": [0.12, -0.12], "O4": [0.16, -0.16], "O5": [0.08, -0.08], "O7": [0.07, -0.07], "O8": [0.08, -0.08]}, "list_of_orders": [{"order": "spins opposed in all of the Fe2–Fe2 pairs at 3.36 Å, none of the Fe2–Mn pairs at 3.68 Å, none of the Fe1–Mn pairs at 3.71 Å, all of the Fe1–Fe2 pairs at 3.76 Å, none of the Fe1–Mn pairs at 3.78 Å and none at 3.91 Å", "energy_meV_per_magnetic_atom": -58}, {"order": "the ground state's order (spins opposed in all of the Fe2–Fe2 pairs at 3.36 Å, all of the Fe2–Mn pairs at 3.68 Å, none of the Fe1–Mn pairs at 3.71 Å, all of the Fe1–Fe2 pairs at 3.76 Å, all of the Fe1–Mn pairs at 3.78 Å and none at 3.91 Å)", "energy_meV_per_magnetic_atom": -57}, {"order": "spins opposed in all of the Fe2–Fe2 pairs at 3.36 Å, none of the Fe2–Mn pairs at 3.68 Å, all of the Fe1–Mn pairs at 3.71 Å, all of the Fe1–Fe2 pairs at 3.76 Å, none of the Fe1–Mn pairs at 3.78 Å and none at 3.91 Å", "energy_meV_per_magnetic_atom": -52}, {"order": "spins opposed in all of the Fe2–Fe2 pairs at 3.36 Å, all of the Fe2–Mn pairs at 3.68 Å, all of the Fe1–Mn pairs at 3.71 Å, all of the Fe1–Fe2 pairs at 3.76 Å, all of the Fe1–Mn pairs at 3.78 Å and all at 3.91 Å", "energy_meV_per_magnetic_atom": -7.7}, {"order": "parallel spins", "energy_meV_per_magnetic_atom": 0}, {"order": "Fe opposed to Mn (spins opposed in none of the Fe2–Fe2 pairs at 3.36 Å, all of the Fe2–Mn pairs at 3.68 Å, all of the Fe1–Mn pairs at 3.71 Å, none of the Fe1–Fe2 pairs at 3.76 Å, all of the Fe1–Mn pairs at 3.78 Å and all at 3.91 Å)", "energy_meV_per_magnetic_atom": 51}]}, "ground_state": {"method": "r²SCAN+U", "program": "dft", "energy_above_hull_meV_per_atom": 0}, "notes_on_the_results": {"notes": ["By their coarse meshes of k-points, the list's energies can be several meV off.", "Spins are opposed in all of the Fe2–Fe2 pairs at 3.36 Å and in all of the Fe2–Mn pairs at 3.67 Å. The pairs that O bridges at over 140° are Fe–O–Mn at 3.67 Å (140°) and 3.77 Å (158°), all opposed; and Fe–O–Mn at 3.72 Å (157°) and 3.92 Å (165 to 166°), all parallel.", "This is the lowest state found from 45 collinear starts. The list's distances and energies, per Mn or Fe atom, are from rougher runs with fewer k-points, on the structure relaxed from parallel spins. With the two compared states relaxed and with the full k-points, this state lies 63 meV per Mn or Fe atom below parallel spins. The order that is lowest in the list has no final run to set against this one, so the pattern of the opposed spins is in doubt. The list leaves out further states, from −49 up."]}}